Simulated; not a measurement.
{"formula": "AgAuS4", "space_group": "P2/c", "property": "surface energy and band edges", "of": {"face": "(1 0 2)", "termination": "2 S, with AgAu at 0.30 Å beneath it as cut"}, "method": {"name": "r²SCAN on a slab, with HSE06 for the band edges that are marked so", "program": "dft", "known_error": "In our tests on ten faces, ionisation energies were on average 0.4 eV off in HSE06 and 0.8 in r²SCAN, and up to 1.1 and 1.7 too low (MgO), and seven faces' affinities 0.3 and 0.4 eV off on average, and up to 0.9 and 1.2; the surface energy is untested."}, "notes": ["The band edges given are the crystal's own.", "The surface stress is rough: in our test on one face of a metal, it went from 0.8 to 1.9 N/m with the mesh and the thickness.", "The cut breaks 4.3 Ag–S (2.55 Å) and 4.3 Au–S (2.39 Å) bonds per nm², for the two new faces together.", "The slab is bare and stoichiometric. A learned potential (PET-OMat) chose its cut and starting positions, from which r²SCAN relaxed it, with its middle held. A reconstruction may have been missed.", "The values leave out spin–orbit coupling.", "The remaining notes are on the crystal's structure and ground state.", "r²SCAN puts Cu's and Ag's filled d levels too high, so such a compound's gap is typically 0.6 to 1.1 eV too narrow, and can close."], "caution": "Some of these results are doubtful; see the notes after them.", "structure": {"cell": {"a": 8.051, "b": 4.242, "c": 8.661, "beta": 121.95}, "sites": [["Ag", "2e", 0, 0.0151, 0.25], ["Au", "2b", 0.5, 0.5, 0], ["S", "4g", 0.2184, 0.4264, 0.2014], ["S", "4g", 0.2973, 0.1612, 0.0512]], "relaxed_in": "r²SCAN", "starting_structure": "a calculated one from the Open Quantum Materials Database", "slab": {"atoms": 72, "thickness_A": 16.2, "surface_cell": {"a": 4.24, "b": 21.95, "gamma": 90.0}}}, "values": {"surface_energy_J_per_m2": 0.64, "ionisation_energy_eV": 5.71, "electron_affinity_eV": 5.2, "ionisation_energy_hse06_eV": 6.07, "electron_affinity_hse06_eV": 5.05, "work_function_eV": 5.63, "gap_at_face_eV": 0.0, "tensile_surface_stress_averaged_over_directions_N_per_m": 0.3, "outer_atoms_move_out_from_slab_middle_A": {"S": {"least": 0.24, "greatest": 0.43}}}, "ground_state": {"method": "r²SCAN", "program": "dft", "energy_above_hull_meV_per_atom": 14, "magnetic_order": "none"}, "notes_on_the_results": {"notes": ["The surface energy isn't converged with thickness: a thinner slab gives 0.58 J/m².", "The face has states of its own at the Fermi level. Moments or a larger reconstruction could open a gap and lower the energy.", "HSE06 was run on a mesh that is coarse for a slab with no gap, so its band edges are less sure."]}, "run_times": {"this_property": ["The learned potential PET-OMat, first guess at the structure, which DFT may not use (12 atoms): 15 s on 4 vCPUs (AMD EPYC).", "The learned potential PET-OMat, screening and relaxations of candidate slabs, 3 runs (at most 128 atoms): from 69 s (1 face) to 6.4 min (14 faces) on 16 vCPUs (AMD EPYC), summing to 9.9 min.", "r²SCAN relaxation in a fixed cell, 9 runs (cell with vacuum): from 15 s (36 atoms, 9 k-points, 5 steps) to 2.9 min (72 atoms, 18 k-points, 8 steps) on 16 vCPUs, summing to 7.6 min.", "r²SCAN single point, 10 runs: from 9 s (48 atoms, 5 k-points, cell with vacuum) to 2.0 min (72 atoms, 39 k-points, cell with vacuum) on 16 vCPUs, summing to 6.3 min.", "r²SCAN single point, 5 runs: from 16 s (12 atoms, 128 k-points) to 24 s (36 atoms, 4 k-points, cell with vacuum) on 4 vCPUs (AMD EPYC), summing to 1.8 min.", "r²SCAN single point with band energies, 4 runs (cell with vacuum): from 60 s (60 atoms, 16 k-points, bands at 20 k-points) to 2.0 min (72 atoms, 39 k-points, bands at 15 k-points) on 16 vCPUs (AMD EPYC), summing to 5.5 min.", "r²SCAN single point with band energies, 2 runs (12 atoms, bands at 1 k-point): 11 s (80 k-points) and 13 s (64 k-points) on 4 vCPUs (AMD EPYC).", "HSE06 single point with band energies (12 atoms, 64 k-points, bands at 6 k-points): 27 s on 16 vCPUs (AMD EPYC).", "HSE06 single point, 4 runs (cell with vacuum): from 47 s (36 atoms, 4 k-points) to 1.8 min (48 atoms, 5 k-points) on 16 vCPUs, summing to 4.7 min.", "Together these used 9.3 vCPU-hours.", "These runs were for 4 cuts of its faces together."]}}